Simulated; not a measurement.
{"formula": "Zr2N2S", "space_group": "P6_3/mmc", "property": "Bader charges", "method": {"name": "r²SCAN, with Bader's analysis of the density", "program": "our DFT code", "known_error": "In our tests on over 100 crystals, our DFT code's and VASP's mean charges of an element differed by 0.01 e in the median, and by about 0.3 e at most, in perchlorates, where our DFT code's match a calculation with all the electrons."}, "notes": ["A Bader charge is not an oxidation state: in a salt it's usually smaller, and in an alloy it also counts how the atoms share the space.", "Our own script averages the atoms' charges, and gives any maximum of the density on a bond between two like atoms of a non-metal or metalloid to those atoms."], "structure": {"cell": {"a": 3.617, "c": 12.87}, "sites": [["Zr", "4f", "1/3", "2/3", 0.1021], ["N", "4f", "1/3", "2/3", 0.5677], ["S", "2b", 0, 0, 0.25]], "relaxed_in": "r²SCAN", "starting_structure": "a measured one from the Crystallography Open Database"}, "values": {"mean_charges_e": {"Zr": 2.34, "N": -1.69, "S": -1.3}, "mean_basin_volumes_Å3": {"Zr": 11.3, "N": 13.4, "S": 23.5}}, "ground_state": {"method": "r²SCAN", "program": "our DFT code", "energy_above_hull_meV_per_atom": 0, "magnetic_order": "none"}, "notes_on_the_results": {"notes": ["The remaining notes are on the crystal's structure and ground state.", "At its size, the gap in r²SCAN is typically 20 to 40% too narrow, by our tests, and can be under half the real one."]}, "run_times": {"this_property": ["Our DFT code, r²SCAN single point with Bader charges (10 atoms, 300 k-points): 5 s on 4 vCPUs (AMD EPYC)."]}}